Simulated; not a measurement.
{"formula": "ScV2O6", "space_group": "Cm", "property": "magnetic ordering temperature, exchange couplings and magnons", "method": {"name": "r²SCAN+U (U = 1 eV on V) fit to collinear orders' energies, with a classical Monte Carlo", "program": "The DFT code and UppASD 6.0.2", "known_error": "On oxides and fluorides with a U it was mostly too low, and came within a quarter of the measured ordering temperature for 7 of 9 in our first test but only 1 of 11 in a second, where it gave 0.1 to 2 times the measured one, and it was far too high for a ferromagnetic iodide."}, "notes": ["The couplings are from the energies of collinear orders, with the relaxed crystal held. 20 runs were made, in cells of up to 36 atoms. The k-meshes have 24 to 60 points.", "The Curie–Weiss temperature is much rougher than an ordering temperature, and can have the wrong sign where couplings compete.", "A coupling's neighbours are the number of such pairs that an atom of its first site has, on average.", "With the same couplings, quantum spins S would have mean-field and Curie–Weiss temperatures (S + 1)/S times as large as these classical ones.", "With a U the couplings and magnons may still be too strong. Classical spins order too low, which can hide that in the temperature.", "An element's sites are numbered as they come in the structure.", "The remaining notes are on the crystal's structure and ground state.", "r²SCAN+U can choose the wrong magnetic order, or give one to a crystal that really has none.", "A U can give moments to a compound with one d electron that really has none, as it does the metal SrVO₃, and VO₂, whose ions really pair."], "caution": "Some of these results are doubtful; see the notes after them.", "structure": {"cell": {"a": 9.473, "b": 3.617, "c": 6.552, "beta": 115.88}, "sites": [["Sc", "2a", 0, 0, 0], ["V", "2a", 0.1463, 0, 0.6026], ["V", "2a", 0.7835, 0, 0.3406], ["O", "2a", 0.2289, 0, 0.3635], ["O", "2a", 0.304, 0, 0.8501], ["O", "2a", 0.6087, 0, 0.0609], ["O", "2a", 0.6545, 0, 0.5391], ["O", "2a", 0.9271, 0, 0.2522], ["O", "2a", 0.9847, 0, 0.6646]], "relaxed_in": "r²SCAN+U (U = 1 eV on V)", "starting_structure": "a calculated one from the Alexandria database"}, "values": {"neel_temperature_K": null, "mean_field_temperature_K": 80, "curie_weiss_temperature_K": -76, "model_keeps_the_order": true, "magnon_bandwidth_meV": 42, "fastest_magnon_speed_km_per_s": 22, "mean_spins_with_what_they_induce_μB": {"V2": 1.0}, "chief_couplings": [{"pair": "V2–V2", "distance_Å": 3.62, "neighbours": 2, "spins": "opposed", "J_meV": -10.4}, {"pair": "V2–V2", "distance_Å": 5.07, "neighbours": 4, "spins": "half opposed", "J_meV": 0.26}, {"pair": "V2–V2", "distance_Å": 6.45, "neighbours": 4, "spins": "half opposed", "J_meV": 0.04}, {"pair": "V2–V2", "distance_Å": 6.55, "neighbours": 2, "spins": "parallel", "J_meV": 0.04}, {"pair": "V2–V2", "distance_Å": 7.2, "neighbours": 4, "spins": "half opposed", "J_meV": 0.04}, {"pair": "V2–V2", "distance_Å": 7.23, "neighbours": 2, "spins": "parallel", "J_meV": -0.09}]}, "ground_state": {"method": "r²SCAN+U", "program": "dft", "energy_above_hull_meV_per_atom": 52, "magnetic_order": "antiferromagnetic"}, "notes_on_the_results": {"notes": ["They are fitted to E = −Σ J e·e over pairs of unit vectors, so a positive J favours parallel spins. There are 7 couplings, out to 7.5 Å, which take in those of longer bonds. Of the couplings, 1 is too small to tell from none, and taken as none. The fit misses the energies by 0.03 meV per spin, where those energies span 22 meV per spin.", "All of one atom's couplings add up to: V2 +20.7 meV. In such a sum each counts as positive where it favours this order. In the model, parallel spins lie 20 meV per spin above this order, with the structure held.", "In the model this order is stable against every small turn, so no spiral, canting or other order lies lower.", "In a classical Monte Carlo (UppASD) it orders at 5.3 K, against 80 K in mean field. Its couplings of over a twentieth of the strongest join the spins only into chains. The Monte Carlo's figure then rests on what little holds the order together, and on the shape of the sample that was simulated, so it isn't given as a value. Whether and where the real crystal orders would also depend on quantum fluctuations and on the anisotropy, which is left out.", "The magnons are from linear spin-wave theory without anisotropy. The long waves' speed in the slowest direction couldn't be settled."]}, "run_times": {"this_property": ["r²SCAN+U single point, 14 runs (spin-polarised): from 10 s (18 atoms, 48 k-points) to 41 s (36 atoms, 36 k-points) on 16 vCPUs (AMD EPYC), summing to 6.3 min.", "r²SCAN+U single point, 6 runs (18 atoms, spin-polarised): from 26 s (48 k-points) to 35 s (54 k-points) on 4 vCPUs (AMD EPYC), summing to 3.0 min.", "UppASD, classical Heisenberg Monte Carlo temperature scan with the model's ground state and spin waves (2 spins and 18 couplings per cell, supercells of some thousands of spins): 22 s on 16 vCPUs (AMD EPYC).", "Together these used 2.0 vCPU-hours."]}}